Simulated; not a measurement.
{"formula": "CuMg30FeO32", "space_group": "P4/mmm", "property": "electric field gradients and quadrupole couplings", "method": {"name": "r²SCAN+U (U = 2.5 eV on Fe)", "program": "dft", "known_error": "In our tests on 74 crystals, none a known magnet or with a U, 83 quadrupole couplings lay typically 10% from the measured ones, but small ones can be far off, and in four salts with nearly degenerate d orbitals Fe's Mössbauer splittings were mostly 1.6 to 3 times too large."}, "notes": ["The gradients are for atoms at rest. Vzz is the tensor's principal value of largest size. A coupling is the size of eQVzz/h, for the isotope's tabulated quadrupole moment Q (Stone, IAEA, INDC(NDS)-0833, 2021). A site's number counts its element's sites in the structure's order.", "The gradients are those of the magnetic state, whose order, uneven filling of the orbitals or slight distortion can give a site a gradient or an asymmetry that the structure's symmetry forbids. Where it makes a site's atoms differ, the largest is given. An NQR line leaves out the hyperfine field of that order, which would split it.", "The remaining notes are on the crystal's structure and ground state.", "r²SCAN binds monovalent Cu in oxides too weakly against divalent Cu and the metal, by about 0.1 eV for each Cu atom in our test against measurement. So it makes Cu₂O unstable against CuO and Cu, though the real one is stable.", "r²SCAN+U can choose the wrong magnetic order, or give one to a crystal that really has none."], "caution": "Some of these results are doubtful; see the notes after them.", "structure": {"cell": {"a": 8.408, "c": 8.449}, "sites": [["Cu", "1a", 0, 0, 0], ["Mg", "1c", 0.5, 0.5, 0], ["Mg", "1d", 0.5, 0.5, 0.5], ["Mg", "2e", 0, 0.5, 0.5], ["Mg", "2f", 0, 0.5, 0], ["Mg", "4j", 0.2494, 0.2494, 0], ["Mg", "4k", 0.2497, 0.2497, 0.5], ["Mg", "8s", 0.2495, 0, 0.251], ["Mg", "8t", 0.2499, 0.5, 0.2502], ["Fe", "1b", 0, 0, 0.5], ["O", "2g", 0, 0, 0.2618], ["O", "2h", 0.5, 0.5, 0.249], ["O", "4i", 0, 0.5, 0.2473], ["O", "4l", 0.247, 0, 0], ["O", "4m", 0.2588, 0, 0.5], ["O", "4n", 0.2492, 0.5, 0], ["O", "4o", 0.2511, 0.5, 0.5], ["O", "8r", 0.2495, 0.2495, 0.2495]], "relaxed_in": "r²SCAN+U (U = 2.5 eV on Fe)", "starting_structure": "a calculated one from the Materials Project"}, "values": {"sites": {"Cu": {"Vzz_1e21_V_per_m2": -23.3, "asymmetry": 0.0, "Vzz_axis": "along c (towards a neighbouring O)", "isotope": "63Cu", "quadrupole_coupling_size_MHz": 124, "highest_NQR_line_MHz": 62.1}, "Mg1": {"Vzz_1e21_V_per_m2": -0.103, "asymmetry": 0.0, "isotope": "25Mg", "quadrupole_coupling_size_MHz": 0.493, "highest_NQR_line_MHz": 0.148}, "Mg2": {"Vzz_1e21_V_per_m2": 0.39, "asymmetry": 0.0, "isotope": "25Mg", "quadrupole_coupling_size_MHz": 1.86, "highest_NQR_line_MHz": 0.557}, "Mg3": {"Vzz_1e21_V_per_m2": -1.22, "asymmetry": 0.4, "isotope": "25Mg", "quadrupole_coupling_size_MHz": 5.87, "highest_NQR_line_MHz": 1.71}, "Mg4": {"Vzz_1e21_V_per_m2": 0.85, "asymmetry": 0.2, "isotope": "25Mg", "quadrupole_coupling_size_MHz": 4.07, "highest_NQR_line_MHz": 1.21}, "Mg5": {"Vzz_1e21_V_per_m2": 0.035, "asymmetry": 0.53, "isotope": "25Mg", "quadrupole_coupling_size_MHz": 0.17, "highest_NQR_line_MHz": 0.049}, "Mg6": {"Vzz_1e21_V_per_m2": -0.23, "asymmetry": 0.73, "isotope": "25Mg", "quadrupole_coupling_size_MHz": 1.11, "highest_NQR_line_MHz": 0.307}, "Mg7": {"Vzz_1e21_V_per_m2": 0.192, "asymmetry": 0.87, "isotope": "25Mg", "quadrupole_coupling_size_MHz": 0.925, "highest_NQR_line_MHz": 0.25}, "Mg8": {"Vzz_1e21_V_per_m2": -0.095, "asymmetry": 0.89, "isotope": "25Mg", "quadrupole_coupling_size_MHz": 0.459, "highest_NQR_line_MHz": 0.124}, "Fe": {"Vzz_1e21_V_per_m2": 12.9, "asymmetry": 0.0}, "O1": {"Vzz_1e21_V_per_m2": 1.76, "asymmetry": 0.0, "isotope": "17O", "quadrupole_coupling_size_MHz": 1.09, "highest_NQR_line_MHz": 0.326}, "O2": {"Vzz_1e21_V_per_m2": -0.011, "asymmetry": 0.0, "isotope": "17O", "quadrupole_coupling_size_MHz": 0.0069, "highest_NQR_line_MHz": 0.0021}, "O3": {"Vzz_1e21_V_per_m2": -0.043, "asymmetry": 0.76, "isotope": "17O", "quadrupole_coupling_size_MHz": 0.027, "highest_NQR_line_MHz": 0.007}, "O4": {"Vzz_1e21_V_per_m2": 4.01, "asymmetry": 0.08, "isotope": "17O", "quadrupole_coupling_size_MHz": 2.48, "highest_NQR_line_MHz": 0.743}, "O5": {"Vzz_1e21_V_per_m2": 0.69, "asymmetry": 0.81, "isotope": "17O", "quadrupole_coupling_size_MHz": 0.43, "highest_NQR_line_MHz": 0.117}, "O6": {"Vzz_1e21_V_per_m2": -0.149, "asymmetry": 0.54, "isotope": "17O", "quadrupole_coupling_size_MHz": 0.093, "highest_NQR_line_MHz": 0.026}, "O7": {"Vzz_1e21_V_per_m2": 0.33, "asymmetry": 0.27, "isotope": "17O", "quadrupole_coupling_size_MHz": 0.203, "highest_NQR_line_MHz": 0.06}, "O8": {"Vzz_1e21_V_per_m2": -0.085, "asymmetry": 0.58, "isotope": "17O", "quadrupole_coupling_size_MHz": 0.053, "highest_NQR_line_MHz": 0.015}}}, "ground_state": {"method": "r²SCAN+U", "program": "dft", "energy_above_hull_meV_per_atom": 20, "magnetic_order": "ferromagnetic", "kind_of_order_is_decided_in_this_method": false}, "notes_on_the_results": {"notes": ["By Löwdin's projections, Cu's d orbitals hold 9.34 electrons, and dxy + dx²−y² − (dxz + dyz)/2 − dz² is −0.62, with z along the axis of Vzz. These counts move charge from anions to cations, so they compare only between sites with like neighbours, and to about 0.03 electron. A positive imbalance makes Vzz more positive, but uneven p orbitals, which aren't counted, often outweigh it.", "Where the asymmetry is near 1, Vzz's sign and axis say little.", "The remaining notes are on the crystal's structure and ground state.", "The magnetic order is undecided, since the lowest states are too close to rank with confidence.", "The electrons with a U may settle in several states, and this is the lowest that a search found in this cell.", "The crystal has moments on Cu, which has no U, and in our tests on such compounds so narrow a gap in r²SCAN+U was typically a seventh of HSE06's."]}, "run_times": {"this_property": ["r²SCAN+U single point with electric field gradients (64 atoms, 96 k-points, spin-polarised): 99 s on 16 vCPUs (AMD EPYC).", "r²SCAN+U single point (64 atoms, 96 k-points, spin-polarised): 2.0 min on 16 vCPUs (AMD EPYC).", "Together these used 58 vCPU-minutes."]}}